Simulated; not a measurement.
{"property": "capture of carriers at a defect's level", "host": "α-quartz SiO₂", "formula": "SiO2", "space_group": "P3_221", "defect": "B on a site of Si next to an interstitial K", "symbol": "B_Si–K_i", "level": "(-1/-2)", "series": ["Capture at the levels of B_Si–K_i in α-quartz SiO₂", "Capture at the (-1/-2) level of B_Si in α-quartz SiO₂, alone and with a neighbouring defect", "Capture at the (-1/-2) level of K_i in α-quartz SiO₂, alone and with a neighbouring defect"], "method": "Every value is calculated by DFT, and not measured, in our plane-wave PAW DFT code. Each is under its method's name: the screened hybrid HSE06; DD-r²SCAN, which is r²SCAN with a share of 1/ε∞ = 0.417 of unscreened exact exchange; the middle-range hybrid HISS; or plain r²SCAN, whose gap is too narrow. The cell has 144 sites, on r²SCAN's lattice, with one mean-value k-point and smooth cutoffs centred on 510 eV (HSE06 and HISS) and 540 eV (DD-r²SCAN and r²SCAN). Each charge's start came from a search of many sites, shapes and spins in r²SCAN and HSE06, on an earlier build. HSE06 relaxed those starts. To find two states that a downhill path joins, one charge's structure is then given the other charge and relaxed. Each method relaxed both states at those spins, and followed each along the line through the minima, with closed shells kept unpolarised. Lower electronic states were searched for at both minima's structures, and not at the other points. The points take a looser SCF tolerance than the default, which moved a test's energy by under 0.2 meV. Where the carrier leaves its orbital on the defect, the difference of the two curves is extended as a straight line. Levels have Kumagai and Oba's correction (Phys. Rev. B 89, 195205), and count from that method's own band edges. The ions beyond the cell are added, as a second vibration that a point charge displaces, to the relaxation energies, Huang–Rhys factors, light, barriers and cross-sections. Cross-sections follow Alkauskas, Yan and Van de Walle (Phys. Rev. B 90, 075202), on each method's anharmonic curves. All take HSE06's electron–phonon coupling with the bands within 26 meV of the edge, uncorrected for the cell's charge, and a point charge's Sommerfeld factor at HSE06's harmonic mean mass. That analysis is by our own code. There is no spin–orbit coupling, dispersion term, vibrational entropy or narrowing of the gap by vibrations.", "lab_check": {"result": "This kind missed most of the marks that were set before it was compared with measurements. Only its levels passed. The figures are HSE06's, mostly for Si, Ge and GaN, and no gate oxide or silicon nitride was checked.", "levels": "Passed in HSE06 and DD-r²SCAN, and missed in the other two. 55 of 57 were found, and missed by 0.13 eV on average (10% of the gap), and by up to 0.67. DD-r²SCAN's missed by 0.13, HISS's by 0.18 and r²SCAN's by 0.28. Differences within a host missed by 0.14 eV, which is 90% of their mean size, though those over 0.2 eV had the right sign in 93% of pairs. The only three in oxides (Ga₂O₃ and ZnO) were all about 0.4 eV too shallow (34 to 71% of their depth). HSE06's gaps of GaN and AlN are 8% too narrow, and the other hybrids' 5 to 16% too wide. Oxides' gaps may be further off.", "relaxation_energies": "Missed. 20 were too large by 0.17 eV on average (53% of the measured mean), as an offset and not a factor, and the other hybrids' were larger still. In GaN about 0.07 eV of that comes from how the measured ones are defined. Changes within a host were good to 28%, and those over 0.1 eV had the right sign in 96% of pairs. Ten phonon energies were 37% too low, largely as they leave out the ions beyond the cell.", "light": "Missed. All 16 energies were too low, by 0.45 eV on average (17%; DD-r²SCAN's missed by 12% and HISS's by 11%) and by up to 1.3 in ZnO, though changes over 0.2 eV within a host all had the right sign. Ten widths in GaN were within 11% on average, but their order was unreliable.", "cross_sections": "Missed badly. 30 of 44 got a value. The 16 that release under three times their relaxation energy were off by a median factor of 10, and by up to 10⁵. The other 14 were off by a median factor of about 6,000, and by up to 10¹⁰ or more, nearly all too low, as were all 7 at attractive centres.", "barriers": "Missed. The cross-sections' own had a value for only 11, which missed by 0.02 eV on average, or as much as their size. Of the 16 classical barriers on the curves, 8 were under 0.1 eV, and the rest were 0.12 to 2.3 eV. So a high barrier or a small cross-section here doesn't show that the real capture is slow."}, "known_error": "A random sample, of 69 levels of 25 defects, was repeated in HSE06 in a cell about twice as large, at one k-point. In gaps over 2 eV the levels moved by 0.3% of the gap on average, the relaxation energies by 1.5% of their mean and the barriers by 5% of theirs. In narrower gaps those were 1.3%, 7% and 27%, the last mostly in a few cases. Cross-sections typically moved under twofold, but at worst by over 10⁵ (in Ge). By the later, fuller set of those repeats, about one in nine distances between the minima, and one in seven Huang–Rhys factors, moved by 10% or more. Searching 26 crossings in all coordinates changed their barriers by about 20% of their mean, and lowered 5 by over 0.1 eV. In a small cell, VASP's HSE06 repeated 172 sums of the two relaxation energies to 0.3% of their mean in the wider gaps, and to 0.5% in the narrower. In one more it ended in another electronic state, and was 55% higher. A barrier that rests on an extended curve is rough. Searching 61 defects again, with three times the random moves, found a lower state at 7 of their 183 stable charges (4%).", "definitions": "Q is the mass-weighted distance along the straight line from the higher charge's minimum (x = 0) to the lower's (x = 1). A charge's relaxation energy is its energy at the other's structure above its own minimum. Its phonon energy is from the cell's curvature along Q about that minimum, and its Huang–Rhys factor counts the phonons in its relaxation. A barrier on the curves is the least classical energy at which the two states meet, with the carrier at its band's edge. Tunnelling or a crossing off the line can make a real activation energy far lower, and a repulsive centre's field adds to it. Marcus's is (released − λ)²/4λ, for the mean relaxation energy λ, where the two are within twofold. A capture is inverted if it releases more than the final charge's relaxation energy. Light's energies are vertical ones, between the level and that band's edge. They're given where they lie in the gap and both charges keep the carrier on the defect, and don't show that it glows. A width is at half height, for a Gaussian. It takes one vibration along the line for all those in the cell, and so is narrower than they would give wherever soft and stiff ones both take part. A cross-section is for direct capture by many phonons alone, into one final structure, and is the coefficient over √(3kT/m), with the density-of-states mass. It leaves out capture through excited or hydrogen-like states, other vibrations, Auger capture and light, so a real one can be far larger. The carrier is taken to be in its band, though many oxides trap holes by themselves. A host's atom between the sites, with an empty site beside it, has sometimes just swung aside by about 1 Å, with its bonds whole. A small v is a vacancy.", "notes_with_values_in_HSE06_unless_they_name_another_method": ["Some of these results are doubtful; see the notes after them."], "band_gap_eV": {"HSE06": 7.82, "DD-r²SCAN": 10.58, "HISS": 8.97, "r²SCAN": 6.61}, "level_above_valence_band_eV": {"HSE06": 6.18, "DD-r²SCAN": 8.18, "HISS": 7.06, "r²SCAN": 5.43}, "distance_between_the_minima_u½Å": {"HSE06": 6.55, "DD-r²SCAN": 6.42, "HISS": 6.65, "r²SCAN": 6.65}, "longest_move_of_an_atom_Å": {"HSE06": 0.48, "DD-r²SCAN": 0.45, "HISS": 0.48, "r²SCAN": 0.49}, "part_of_each_relaxation_energy_from_ions_beyond_the_cell_eV": 0.33, "states": [{"charge": -1, "net_spin_μB": 1, "structure_in_HSE06": "One O lies between the sites, with 2 Si at 1.69 to 1.75 Å and 1 K at 2.68 Å. One Si lies between the sites, with 3 O at 1.59 to 1.67 Å. One K lies between the sites, with 9 O at 2.61 to 3.32 Å, 2 Si at 3.07 to 3.30 Å and 1 B at 3.18 Å. One B lies 0.62 Å from a 4-fold site of Si, with 3 O at 1.36 to 1.38 Å. A 4-fold site of Si is empty, 3.20 Å from the O, 1.39 Å from the Si and 1.75 Å from the K. A 2-fold site of O is empty, 3.86 Å from the O, 2.96 Å from the Si and 1.29 Å from the K. The two empty sites are 1.61 Å apart. Of the host's other atoms, these have drawn together: Si–Si from 3.06 to 2.57 Å. Only an atom's twelve nearest neighbours are counted, and others may be as near as the last.", "relaxation_energy_eV": {"HSE06": 2.55, "DD-r²SCAN": 2.75, "HISS": 2.79, "r²SCAN": 2.48}, "phonon_energy_meV": {"HSE06": 23, "DD-r²SCAN": 24, "HISS": 24, "r²SCAN": 23}, "Huang_Rhys_factor": {"HSE06": 98.0, "DD-r²SCAN": 100.0, "HISS": 110.0, "r²SCAN": 95.0}}, {"charge": -2, "net_spin_μB": 0, "structure_in_HSE06": "One O lies between the sites, with 2 Si at 1.67 to 1.77 Å and 1 K at 2.66 Å. One Si lies between the sites, with 3 O at 1.62 to 1.71 Å and 1 Si at 2.57 Å. One O lies between the sites, with 2 Si at 1.62 to 1.67 Å and 1 K at 2.54 Å. One K lies between the sites, with 8 O at 2.54 to 3.10 Å, 1 Si at 3.21 Å and 1 B at 3.27 Å. One B lies 0.56 Å from a 4-fold site of Si, with 3 O at 1.35 to 1.38 Å. A 2-fold site of O is empty, 1.78 Å from the O, 2.33 Å from the Si and 1.05 Å from the O. A 4-fold site of Si is empty, 3.30 Å from the O, 1.82 Å from the Si and 1.86 Å from the O. A 2-fold site of O is empty, 3.96 Å from the O, 3.41 Å from the Si and 3.26 Å from the O.", "relaxation_energy_eV": {"HSE06": 1.71, "DD-r²SCAN": 1.8, "HISS": 1.83, "r²SCAN": 1.59}, "phonon_energy_meV": {"HSE06": 26, "DD-r²SCAN": 26, "HISS": 27, "r²SCAN": 26}, "Huang_Rhys_factor": {"HSE06": 56.0, "DD-r²SCAN": 60.0, "HISS": 59.0, "r²SCAN": 52.0}}], "electron_capture": {"reaction": "B_Si–K_i(-1) + e⁻ → B_Si–K_i(-2)", "centre": "repulsive", "energy_released_eV": {"HSE06": 1.64, "DD-r²SCAN": 2.4, "HISS": 1.92, "r²SCAN": 1.18}, "barrier_on_the_curves_eV": {"HSE06": 0.0, "HISS": 0.0, "r²SCAN": 0.06}, "Marcus's_barrier_eV": {"HSE06": 0.03, "DD-r²SCAN": 0.0, "HISS": 0.02, "r²SCAN": 0.09}, "emitted_light_eV": {"DD-r²SCAN": 0.6, "HISS": 0.09}, "absorbed_light_that_frees_the_carrier_eV": {"HSE06": 4.19, "DD-r²SCAN": 5.15, "HISS": 4.7, "r²SCAN": 3.65}, "doubts_on_the_cross_section": "A point charge overstates the repulsion of so heavy or weakly screened a carrier.", "direct_multiphonon_cross_section_at_300_K_cm²": {"HSE06": 1.3e-17, "HISS": 1.2e-17, "r²SCAN": 3.1e-18}, "its_range_among_the_hybrids_in_decades": 0.0, "in_HSE06": {"coupling_eV_per_u½Å": 0.073, "coupling_taken_at": "B_Si–K_i(-2)", "Sommerfeld_factor_at_300_K": 3.5e-05, "coefficient_at_300_K_cm³_per_s": 2.1e-10, "cross_section_cm²": {"150 K": 6.3e-19, "450 K": 4.9e-17}, "its_activation_energy_near_300_K_eV": 0.09}}, "hole_capture": {"reaction": "B_Si–K_i(-2) + h⁺ → B_Si–K_i(-1)", "centre": "attractive", "energy_released_eV": {"HSE06": 6.18, "DD-r²SCAN": 8.18, "HISS": 7.06, "r²SCAN": 5.43}, "barrier_rests_on_an_extended_curve_in": "HSE06, DD-r²SCAN, HISS and r²SCAN", "barrier_on_the_curves_eV": {"HSE06": "over 2.5", "DD-r²SCAN": "over 2.5", "HISS": "over 2.5", "r²SCAN": "1.9 to over 2.5, by where the extension begins"}, "Marcus's_barrier_eV": {"HSE06": 1.92, "DD-r²SCAN": "over 2.5", "HISS": 2.45, "r²SCAN": 1.42}, "emitted_light_eV": {"HSE06": 3.63, "DD-r²SCAN": 5.43, "HISS": 4.27, "r²SCAN": 2.95}, "its_width_at_0_K_eV": {"HSE06": 0.65, "DD-r²SCAN": 0.7, "HISS": 0.69, "r²SCAN": 0.61}, "absorbed_light_that_frees_the_carrier_eV": {"DD-r²SCAN": 9.98, "HISS": 8.88}, "doubts_on_the_cross_section": "An attractive centre often captures much faster through its hydrogen-like states.", "direct_multiphonon_cross_section_at_300_K_cm²": {"HSE06": "under 1e-24", "HISS": "under 1e-24"}, "in_HSE06": {"coupling_eV_per_u½Å": 0.0093, "coupling_taken_at": "B_Si–K_i(-1)", "Sommerfeld_factor_at_300_K": 130.0}}, "agreement_between_methods": {"the_level_lies": {"in the gap's upper half": "HSE06, DD-r²SCAN, HISS and r²SCAN"}, "the_lower_barrier_on_the_curves_is": {"the electron's": "HSE06, DD-r²SCAN and HISS"}, "the_electron's_capture_is": {"not inverted": "HSE06 and r²SCAN", "inverted": "DD-r²SCAN and HISS"}, "the_hole's_capture_is": {"inverted": "HSE06, DD-r²SCAN, HISS and r²SCAN"}, "range_of_λ_among_the_hybrids_as_percent_of_its_mean": 8}, "atoms_in_HSE06": {"orbital_that_takes_the_carrier": "By Löwdin's projections at x = 0.5 and one k-point, which can make like atoms differ, it has 56% on Si1 (mostly p), 8% on O5 (mostly p), 7% on Si4 (mostly p) and 5% on O7 (mostly p), and 1% on the half of the atoms that is furthest from the defect.", "bonds_and_near_distances_that_change_most_Å_from_-1_to_-2": ["Si1–Si4 3.461 → 2.571", "O8–K1 2.707 → 2.860", "Si4–O12 1.611 → 1.747", "O4–K1 2.922 → 3.049", "O5–K1 2.606 → 2.541", "O9–K1 2.738 → 2.800"], "columns": "atom | place at x = 0, in Å from the defect's middle | move to x = 1, in Å | moments at x = 0 and 1, in μB | Bader charges likewise", "nearest_atoms": ["O1 | -1.35 -2.52 -0.86 | -0.05 -0.04 -0.07 | 0.00 0.00 | -1.65 -1.65", "K1 | -0.88 -0.09 0.16 | 0.18 -0.10 -0.12 | 0.01 0.00 | 0.88 0.88", "B1 | -0.29 2.57 1.80 | 0.04 -0.03 -0.03 | 0.00 0.00 | 2.44 2.44", "Si1 | 1.90 -0.77 -0.94 | 0.26 -0.30 -0.18 | 0.58 0.00 | 2.52 1.95", "O2 | 1.03 2.46 2.10 | 0.04 0.02 -0.02 | 0.00 0.00 | -1.65 -1.65", "O3 | -0.65 3.39 0.77 | 0.01 -0.04 -0.03 | 0.00 0.00 | -1.66 -1.66", "O4 | -1.19 1.74 2.42 | 0.07 -0.05 -0.01 | 0.00 0.00 | -1.66 -1.66", "O5 | 0.58 -1.32 -1.61 | 0.10 -0.22 0.02 | 0.08 0.00 | -1.66 -1.68", "O6 | 1.83 0.84 -1.17 | 0.12 -0.27 -0.20 | 0.06 0.00 | -1.68 -1.69", "O7 | 1.76 -0.88 0.71 | 0.19 -0.11 -0.14 | 0.07 0.00 | -1.68 -1.68", "Si2 | -1.57 -4.16 -0.54 | 0.00 -0.01 -0.01 | 0.00 0.00 | 3.33 3.33", "Si3 | -0.23 -2.72 -2.20 | 0.00 -0.06 -0.06 | 0.01 0.00 | 3.33 3.33", "O8 | -3.34 -1.01 0.81 | 0.02 0.00 0.04 | 0.00 0.00 | -1.68 -1.69", "O9 | -1.34 -1.98 2.09 | 0.03 0.00 0.01 | 0.00 0.00 | -1.68 -1.68", "O10 | 4.84 -1.26 -1.15 | 0.15 -0.05 0.20 | 0.05 0.00 | -1.69 -1.70", "O11 | 3.60 -1.99 -3.37 | -0.05 -0.04 -0.20 | 0.03 0.00 | -1.69 -1.69", "Si4 | 4.65 -2.44 -2.24 | -0.41 0.19 0.15 | 0.03 0.00 | 3.35 3.17", "O12 | 6.08 -2.75 -2.91 | -0.30 0.14 0.08 | 0.00 0.00 | -1.68 -1.66"]}, "curves_in_HSE06": {"columns": "x | Q in u½Å | the cell's energy in eV above its own minimum, of B_Si–K_i(-1) | of B_Si–K_i(-2). Brackets mark a point that the curve leaves out, as one charge's electrons are changing their state there or before it, and a dash one that wasn't obtained.", "points": ["-0.87 | -5.71 | 2.611 | 5.076", "-0.65 | -4.29 | 1.414 | 3.734", "-0.44 | -2.90 | 0.618 | 2.725", "-0.24 | -1.55 | 0.167 | 1.989", "0.00 | 0.00 | 0.000 | 1.381", "0.25 | 1.64 | 0.163 | 0.904", "0.50 | 3.27 | 0.605 | 0.503", "0.75 | 4.91 | 1.284 | 0.163", "1.00 | 6.55 | 2.222 | 0.000", "1.25 | 8.18 | (3.448) | 0.270", "1.36 | 8.90 | (4.070) | 0.630", "1.51 | 9.86 | – | 1.446", "1.64 | 10.74 | – | 2.659"]}, "host_crystal": {"primitive_cell_Å": ["4.9192 0.0000 0.0000", "-2.4596 4.2602 0.0000", "0.0000 0.0000 5.4160"], "supercell_matrix": [[-2, 1, 0], [-2, -3, 0], [2, 1, 2]], "nearest_image_Å": 13, "means_over_directions_in_r²SCAN": {"optical_permittivity": 2.4, "static_permittivity": 4.5, "mean_longitudinal_optical_phonon_meV": 124}, "masses_of_one_band_and_valley_in_HSE06": {"electron": {"density_of_states": 0.49, "harmonic_mean": 0.49}, "hole": {"density_of_states": 4.2, "harmonic_mean": 3.0}}}, "notes_on_the_results": {"notes_with_values_in_HSE06_unless_they_name_another_method": ["B_Si–K_i(-1) is never the lowest charge (a negative U), by at least 1.45 eV: 0 and -2 are equal at 7.63 eV from the valence band's edge.", "In the search for starts this pair at -1 and -2 lay above its separated parts at every Fermi level, so there it isn't bound, and would last only while they can't move.", "In DD-r²SCAN an atom ended over 0.25 Å from its start, so the values are for another structure than HSE06's.", "In r²SCAN the range of the hole's barrier includes an extension from a point at which two orbitals seem to mix, which tends to be too high.", "A level that involves a strongly relaxed state can depend on the cell. "]}, "run_times": ["HSE06 relaxation and search for lower electronic states in our DFT code, 3 runs (145 atoms): 19 to 29 s each on one H100.", "HSE06 in our DFT code: both charges' relaxations, the points of both curves, and the searches for lower electronic states (145 atoms): 118 s on one H100.", "HSE06 relaxation of the perfect supercell, and band edges in the primitive cell, in our DFT code (144 atoms): 15 s on one H200.", "HSE06 electron–phonon couplings with the band edges in our DFT code (145 atoms): 114 s on one H100.", "DD-r²SCAN in our DFT code: both charges' relaxations, the points of both curves, and the searches for lower electronic states (145 atoms): 201 s on one H100.", "DD-r²SCAN relaxation of the perfect supercell, and band edges in the primitive cell, in our DFT code (144 atoms): 14 s on one H200.", "HISS in our DFT code: both charges' relaxations, the points of both curves, and the searches for lower electronic states (145 atoms): 184 s on one H100.", "HISS relaxation of the perfect supercell, and band edges in the primitive cell, in our DFT code (144 atoms): 24 s on one H200.", "r²SCAN in our DFT code: both charges' relaxations, the points of both curves, and the searches for lower electronic states (145 atoms): 589 s on 32 vCPUs (Intel Xeon 6975P-C).", "r²SCAN relaxation of the perfect supercell, and band edges in the primitive cell, in our DFT code (144 atoms): 10 s on 32 vCPUs (AMD EPYC)."]}